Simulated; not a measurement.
{"formula": "CeHf3O8", "space_group": "P1", "property": "core-level shift in X-ray photoemission", "of": {"line": "Hf 4f", "reference": "hafnium, in space group 194"}, "method": {"name": "r²SCAN without spin–orbit coupling, with a core electron taken out of one atom in a supercell of 48 atoms, and the valence electrons relaxed (ΔSCF). Our own script subtracts the reference crystal's result", "program": "VASP 6.6.1, with our DFT code and pydefect 0.10.1 for a charged supercell's images", "known_error": "In our tests on 16 lines of oxides with a gap, 11 shifts were 0.4 to 1.5 eV above the measured ones, by 1.1 on average, and the others, which were Ti's and those of the narrow-gap Bi₂O₂Se, were up to 0.8 below them."}, "notes": ["The hole leaves the supercell charged. The screening part includes a correction of +0.47 eV for its periodic images, with the electrons' permittivity of 5.2 to 5.5 that our DFT code gives in r²SCAN.", "Counted from the valence band's top, as the known error's measurements of such crystals are too, a shift tells as much of that top as of the atom's charge. Counted from the Fermi level, as most spectra are, the line would lie higher by up to that top's real distance from the conduction band. The top is r²SCAN's, whose error differs between kinds of state, so a small shift between two crystals with unlike tops may be the functional's.", "The f states of Ce are treated as ordinary bands, without spin–orbit coupling or a correction for their correlation. If they lie at the valence band's top, the energy, which is counted from there, is less sure than usual.", "The sites of Hf are numbered as the structure lists them, and a value without a site is the mean over its atoms.", "A positive shift is a higher binding energy than the reference's. The initial-state part is from the level's depth in the ground state, and the screening part is positive where the hole is screened less well than in the reference. Satellites, vibrations and surfaces are left out.", "The level's depth is from the crystal's own cell, and the screening part from two runs of the supercell with the same settings, with the hole and without. There the hole's atom is a species of its own, and the others may have softer PAW files.", "The reference was calculated at its measured structure.", "The remaining notes are on the crystal's structure and ground state.", "The gap in r²SCAN is typically 20 to 30% too narrow, by our tests.", "With spin–orbit coupling a gap in r²SCAN is usually too narrow, so it needn't be nearer the real one than the gap without."], "values": {"binding_energy_from_the_valence_band_top_eV": 14.28, "binding_energy_shift_eV": 0.08, "initial_state_part_eV": -1.72, "screening_part_eV": 1.8, "binding_energy_from_the_valence_band_top_by_site_eV": {"Hf1": 14.3, "Hf2": 14.24, "Hf3": 14.3}, "binding_energy_shift_by_site_eV": {"Hf1": 0.1, "Hf2": 0.04, "Hf3": 0.1}, "initial_state_part_by_site_eV": {"Hf1": -1.7, "Hf2": -1.76, "Hf3": -1.69}, "screening_part_by_site_eV": {"Hf1": 1.8, "Hf2": 1.8, "Hf3": 1.79}, "counted_from": "the valence band's top", "reference_counted_from": "the Fermi level"}, "structure": {"cell": {"a": 5.154, "b": 5.175, "c": 5.311, "alpha": 91.42, "beta": 90.39, "gamma": 91.58}, "sites": [["Ce", "1a", 0, 0, 0], ["Hf", "1a", 0.0246, 0.5139, 0.4563], ["Hf", "1a", 0.4815, 0.5132, 0.9538], ["Hf", "1a", 0.4838, 0.0194, 0.513], ["O", "1a", 0.2192, 0.2694, 0.705], ["O", "1a", 0.244, 0.7559, 0.74], ["O", "1a", 0.2951, 0.7592, 0.2535], ["O", "1a", 0.2996, 0.2706, 0.2233], ["O", "1a", 0.6626, 0.1782, 0.8456], ["O", "1a", 0.7218, 0.6904, 0.6495], ["O", "1a", 0.8116, 0.6293, 0.1434], ["O", "1a", 0.8166, 0.1615, 0.365]], "relaxed_in": "r²SCAN", "starting_structure": "an ordered model of a disordered alloy, made by putting other elements into a structure from the Materials Project or the Crystallography Open Database and relaxing it with the learned potential PET-OMat"}, "ground_state": {"method": "r²SCAN", "program": "our DFT code", "energy_above_hull_meV_per_atom": 56, "magnetic_order": "none"}, "run_times": {"this_property": ["Our DFT code, r²SCAN DFPT permittivity and Born charges with their ground state (12 atoms, 128 k-points, 128-point k-mesh for the field's response in a reduced basis): 2.4 min on 16 vCPUs (AMD EPYC).", "pydefect, image-charge correction: 2 s on 4 vCPUs (Intel Xeon).", "Its runs, timed or not, include those on its reference."]}}